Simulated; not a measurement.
{"film": "amorphous In–Ga–Zn oxide (In:Ga:Zn = 2:1:3)", "defect": "one added O", "series": "Added O atoms in amorphous In–Ga–Zn oxide (In:Ga:Zn = 2:1:3), from site to site", "method": "Plane-wave PAW DFT in our DFT code, at the one k-point (¼, ¼, ¼) and at the film's own fixed lattice. r²SCAN found the structures, with the middle of a smooth cutoff at 330 eV in the searches and then at 540 eV. HSE06, DD-PBE0 and HISS are single points at those structures, at 510 eV. DD-PBE0 has 1/ε∞ = 0.26 of exact exchange, by the film's calculated ε∞, and HISS is a double range-separated hybrid. An even number of electrons was relaxed without spin, and then tested for a lower magnetic state in r²SCAN, but in the hybrids only at a peroxide's saddles with a narrow gap. \"HSE06, relaxed\" is no single point, but has each structure converged again in HSE06. At each charge DFT relaxed starting structures about the site. Where a first round of those gave a form of the wanted sort, with an even number of electrons, a learned potential proposed more. The lowest form of that sort was taken, which needn't be the lowest in the cell. Where hops were searched, it then settled, step by step, into any lower minimum that it reaches with its charge kept, either over less than 0.2 eV or, if that minimum is no hop away, by a way no higher than its lowest hop. The film wasn't annealed about it. At −2 the added O is an oxide ion like the rest, and is taken to be the one that is left over when all O are matched to the perfect film's sites by the least movement. At 0 two O are bonded, as a peroxide. The first starts lay within about 3.5 Å of the chosen O, and were followed wherever they relaxed to. The charge −1, which has one hole within 4.2 Å of the added O, was searched from their forms. A single hole counts as trapped if two atoms have at least 0.45 of its spin in r²SCAN, by Hirshfeld's moments. r²SCAN tends to spread a hole, and to distort the film too little about it. It may find none where a hybrid would, and the hybrids' single points may bind one too weakly. That, or a missed form, would make the correlation energy U too low. So a hole was also relaxed in HSE06 directly, with the metals pushed back from one O near the defect, and the spin set there. It began from r²SCAN's lowest minimum, or from the form with no hole, and r²SCAN's starts may include its result. In \"HSE06, relaxed\", levels and comparisons between sites take the lower of the two forms, unless that hole went over 4.2 Å away. Where it's over 0.1 eV the lower, those comparisons leave out the other methods' values that involve this charge, as a film's means always do. They leave out those values in every method where HSE06's hole didn't stay at the defect, and r²SCAN's lies over 0.2 eV above one that spread or went elsewhere. A formation energy has the Fermi level at the same method's conduction edge, counts O from ½O₂ at rest, and has Kumagai and Oba's correction for a charge's images. A level (q/q′) is the Fermi level at which those charges' lowest forms tie. Unless they say otherwise, levels are counted from the same method's conduction edge in the perfect cell, with its atoms at rest, so a positive one is in the band. The valence edge is that cell's highest filled level, and a level under it means that the holes would rather be in the band. Two charges' forms may lie at different places, and what is calculated from both then includes the energy of that move. The edges are from a 2×2×2 mesh through Γ. Electrons that spread over more than a quarter of the atoms are the band's, and give no value. Atoms' charges and spins, lengths and harmonic wavenumbers are r²SCAN's, the last with all but the defect's own atoms held. A free energy adds the ideal gases, those atoms' modes and an O₂'s spin states, less the chosen O's three modes for each O of the film that those atoms include or replace, and no other change in the film's vibrations or edges. To see whether the glass itself had relaxed, each of r²SCAN's forms was undone and relaxed, which can miss a gain. A form one hop away wasn't, and may include one. It's the end of a hop that was recorded, and others may end lower. In, Ga and Zn count as bonded to O, F or N within 2.65, 2.35 and 2.5 Å, and to Cl within 0.35 more. Two anions are bonded within 2.1 Å, or 2.3 with Cl. A metal's count of O leaves out an added O₂. Its bond to O is broken or made if it passes that length by 0.15 Å on both sides. Coordinates are in Å from the middle of the defect's anions, or from the O that has most of a lone hole, as are a form's distances to the chosen site and to other forms. The film's change leaves out any atom that is added or taken out, with its bonds.", "film's_making": "The film is modelled by 7 cubic, periodic and stoichiometric cells of 162 atoms, with no surface and no hydrogen of their own. A learned potential cooled each from a melt, at 10 K/ps from 1,900 to 700 K, at no pressure. 3 more of this film's cells were dropped for beginning to crystallise. r²SCAN relaxed the cells to zero pressure, though a cube keeps a shear stress of about 1 GPa, and aged them: it put a vacancy (neutral, and +2) or a proton at each O, or a hydride beside each metal atom, relaxed, undid that and relaxed again, and kept any form that was over 0.04 eV lower with no O–O or metal–metal bond. A wider search can still find lower ones. A sputtered or ALD film isn't made so, and its structure may differ.", "known_errors": "At 30 sites of ten such defects in three compositions, r²SCAN's search was repeated with up to twice the starts and other random shakes. Of their 55 forms, 51 kept their energy within 0.05 eV. The other four differed by 0.3 to 0.5 eV (20 to 35% of r²SCAN's mean gap), two each way, so a search can miss a lower form. In cells four times as large, relaxed again in r²SCAN at the lower cutoff and with no new search, 55 formation energies moved by 0.13 eV, and 39 levels by 0.12 (root mean squares; both about 9% of that gap). Those of charged added O, of two holes and of two trapped electrons moved by up to 0.5. At the same structures, 16 r²SCAN levels differed in VASP by 0.04 eV, and 47 formation energies by 0.08 (root mean squares; 3 and 6% of that gap). From each method's conduction edge, 27 two-electron levels of added O, and of N, F or Cl in an O's place, lay on average 0.60 eV higher in r²SCAN than in the RPA with G₀W₀'s edge, and 0.42 higher in HSE06 (20 and 14% of G₀W₀'s gap). DD-PBE0's and HISS's differed from the RPA's by 2 and 4% of it (root mean squares).", "lab_check": "No energy or level of this defect in an amorphous film was compared with a measurement, so those and their trends with composition are unchecked. We found no sound measured energy of a peroxide of In, Ga or Zn. In crystals, the enthalpies of making Li₂O₂, SrO₂ and BaO₂ from their metals' oxides and O₂ were compared with measured ones, at 298 K and with r²SCAN's harmonic modes. HSE06's were too high by 0.29 eV for each added O (a root mean square; 49% of their size), which misses our bar of 0.2 eV, DD-PBE0's by 49%, HISS's by 41% and r²SCAN's by 27%. HSE06's changes between metals were off by 17% of the measured changes, within our bar of 50%. HSE06's gap of amorphous InGaZnO₄ is 21% under measured ones, and DD-PBE0's and HISS's are 8 to 9% over.", "cell": {"atoms": "In24 Ga12 Zn36 O90", "side_Å": 12.56, "film's_density_g/cm³": 6.06}, "site": "cell 1, site 143, an O that was chosen at random, apart from its cell's others", "cell's_gap_eV": {"r²SCAN": 0.93, "HSE06": 2.02, "DD-PBE0": 2.81, "HISS": 2.91, "HSE06, relaxed": 2.08}, "calculated_static_permittivity_in_the_correction": 14.4, "charges": [{"charge": "0", "starting_structures": "54", "it_is": "a peroxide ion", "bonds": ["O–O at 1.485 Å"], "its_anions": [{"atom": "O", "its_metals_(and_how_many_O_each_has)": "In at 2.15 Å (6 O), In at 2.27 Å (6 O)", "Bader_charge_e": -0.72}, {"atom": "O", "its_metals_(and_how_many_O_each_has)": "Zn at 1.93 Å (4 O), Zn at 2.07 Å (5 O)", "Bader_charge_e": -0.68}], "from_the_chosen_site_Å": 0.26, "film's_change": {"furthest_move": "O by 0.74 Å", "move_over_0.5_Å": "2 O and 1 Zn", "bonds_broken": "3 In–O", "bonds_made": "3 Zn–O"}, "atoms_within_3.5_Å_xyz": "O -0.72 0.15 0.09; O 0.72 -0.15 -0.09; Zn 0.44 -2.15 0.36; Zn 1.34 -0.04 -1.91; In -1.57 0.78 -1.78; In -1.38 2.01 1.20; O 0.37 -1.47 2.27; Zn 1.05 0.36 2.56; O -1.18 -1.20 -2.42; O 0.39 1.53 -2.65; O 0.76 2.20 2.02; O -1.55 -2.64 0.77; O -1.62 2.62 -0.83; O -1.44 0.65 2.77; In -1.90 -1.34 2.36; O 0.55 -3.21 -1.26", "its_own_atoms'_wavenumbers_cm⁻¹": [876, 497, 428, 335, 281, 198], "formation_energy_eV": {"r²SCAN": 0.6, "HSE06": 0.64, "DD-PBE0": 0.62, "HISS": 0.47, "HSE06, relaxed": 0.63}, "to_add_for_a_free_energy_eV": {"against": "0.2 bar of O₂"}}, {"charge": "−1", "starting_structures": "8, of which 1 spread the hole over many atoms", "its_anions": [{"atom": "O", "its_metals_(and_how_many_O_each_has)": "Zn at 1.89 Å (3 O), Ga at 2.22 Å (6 O), In at 2.28 Å (6 O)", "Bader_charge_e": -0.94, "spin": 0.55}], "atoms_with_at_least_0.1_of_the_hole's_spin": [{"atom": "O", "its_metals_(and_how_many_O_each_has)": "Zn at 1.89 Å (3 O), Ga at 2.22 Å (6 O), In at 2.28 Å (6 O)", "Bader_charge_e": -0.94, "spin": 0.55, "is_the_defect's_own_atom": true}, {"atom": "O", "its_metals_(and_how_many_O_each_has)": "Ga at 1.94 Å (6 O), Zn at 2.01 Å (5 O), In at 2.08 Å (5 O)", "Bader_charge_e": -1.14, "spin": 0.28, "from_the_first_Å": 2.45, "is_the_defect's_own_atom": false}, {"atom": "O", "its_metals_(and_how_many_O_each_has)": "Zn at 2.02 Å (4 O), Zn at 2.14 Å (5 O), In at 2.18 Å (6 O), In at 2.27 Å (6 O)", "Bader_charge_e": -1.23, "spin": 0.13, "from_the_first_Å": 2.58, "is_the_defect's_own_atom": false}], "from_the_chosen_site_Å": 2.9, "film's_change": {"furthest_move": "O by 0.84 Å", "move_over_0.5_Å": "2 O", "bonds_broken": "1 In–O and 1 Zn–O", "bonds_made": "1 In–O, 1 Ga–O and 1 Zn–O"}, "atoms_within_3.5_Å_xyz": "O 0.00 0.00 0.00; Zn -1.51 0.77 -0.83; Ga 0.03 -1.31 1.79; In 1.91 0.87 -0.88; O 0.18 0.53 2.38; O 0.75 -0.29 -2.45; O 1.20 2.42 0.41; O -0.67 -2.73 0.72; O 1.95 -1.41 1.70; Zn -2.61 -1.66 0.51; O -2.00 -1.03 2.24; O -3.20 0.41 0.05; Zn -0.60 3.07 1.03; In 2.02 1.48 2.33; Zn -1.76 0.81 2.84; O 3.13 -0.88 -1.15", "formation_energy_eV": {"r²SCAN": 0.19, "HSE06": 0.52, "DD-PBE0": 0.18, "HISS": 0.13, "HSE06, relaxed": 0.44}, "of_which_the_images'_correction_in_r²SCAN_eV": 0.1, "the_hole_as_it_relaxed_in_HSE06_directly,_with_that_method's_lengths_and_spins": {"its_anions": [{"atom": "O", "its_metals_(and_how_many_O_each_has)": "Zn at 1.87 Å (3 O), In at 2.20 Å (6 O)", "spin": 0.69}], "atoms_with_at_least_0.1_of_the_hole's_spin": [{"atom": "O", "its_metals_(and_how_many_O_each_has)": "Zn at 1.87 Å (3 O), In at 2.20 Å (6 O)", "spin": 0.69, "is_the_defect's_own_atom": true}, {"atom": "O", "its_metals_(and_how_many_O_each_has)": "Zn at 2.01 Å (4 O), Zn at 2.10 Å (5 O), In at 2.17 Å (6 O), In at 2.27 Å (6 O)", "spin": 0.24, "from_the_first_Å": 2.31, "is_the_defect's_own_atom": false}], "from_the_chosen_site_Å": 2.9, "from_the_other_charges'_forms_Å": {"0": 3.0, "−2": 0.4}, "film's_change": {"furthest_move": "O by 0.93 Å", "move_over_0.5_Å": "2 O", "bonds_broken": "2 In–O and 1 Zn–O", "bonds_made": "1 In–O, 1 Ga–O and 1 Zn–O"}, "formation_energy_eV": {"HSE06, relaxed": 0.45}}}, {"charge": "−2", "starting_structures": "39", "it_is": "an oxide ion", "its_anions": [{"atom": "O", "its_metals_(and_how_many_O_each_has)": "Zn at 1.85 Å (3 O), Ga at 2.03 Å (6 O), In at 2.19 Å (5 O)", "Bader_charge_e": -1.26}], "from_the_chosen_site_Å": 2.83, "film's_change": {"furthest_move": "O by 1.06 Å", "move_over_0.5_Å": "3 O", "bonds_broken": "2 In–O and 1 Zn–O", "bonds_made": "1 In–O, 1 Ga–O and 1 Zn–O"}, "atoms_within_3.5_Å_xyz": "O 0.00 0.00 0.00; Zn -1.47 0.78 -0.80; Ga 0.13 -1.07 1.72; In 1.79 0.86 -0.93; O 1.28 2.44 0.44; O 0.94 -0.19 -2.63; O 0.38 0.55 2.73; O -0.60 -2.64 0.78; O 2.06 -1.24 1.69; Zn -2.49 -1.60 0.55; O -1.91 -0.87 2.27; O -3.17 0.50 0.09; Zn -0.51 3.13 1.04; O 3.17 -0.78 -1.13; Zn -1.52 0.94 2.96", "its_own_atoms'_wavenumbers_cm⁻¹": [557, 430, 269], "formation_energy_eV": {"r²SCAN": -0.36, "HSE06": -0.43, "DD-PBE0": -1.13, "HISS": -1.35, "HSE06, relaxed": -0.5}, "of_which_the_images'_correction_in_r²SCAN_eV": 0.4, "to_add_for_a_free_energy_eV": {"against": "0.2 bar of O₂"}}], "between_the_charges'_forms_in_r²SCAN_Å": {"0 and −1": 2.9, "0 and −2": 2.9, "−1 and −2": 0.1}, "levels_from_the_conduction_edge_eV": {"(0/−2)": {"r²SCAN": -0.48, "HSE06": -0.54, "DD-PBE0": -0.87, "HISS": -0.91, "HSE06, relaxed": -0.56}, "(0/−1)": {"r²SCAN": -0.41, "HSE06": -0.12, "DD-PBE0": -0.44, "HISS": -0.34, "HSE06, relaxed": -0.18}, "(−1/−2)": {"r²SCAN": -0.55, "HSE06": -0.95, "DD-PBE0": -1.3, "HISS": -1.48, "HSE06, relaxed": -0.95}}, "those_levels_over_the_valence_edge_eV": {"(0/−2)": {"r²SCAN": 0.45, "HSE06": 1.49, "DD-PBE0": 1.94, "HISS": 2.0, "HSE06, relaxed": 1.51}, "(0/−1)": {"r²SCAN": 0.52, "HSE06": 1.9, "DD-PBE0": 2.37, "HISS": 2.57, "HSE06, relaxed": 1.89}, "(−1/−2)": {"r²SCAN": 0.37, "HSE06": 1.07, "DD-PBE0": 1.51, "HISS": 1.43, "HSE06, relaxed": 1.13}}, "correlation_energy_U,_the_second_electron's_level_less_the_first's_eV": {"r²SCAN": -0.14, "HSE06": -0.83, "DD-PBE0": -0.86, "HISS": -1.14, "HSE06, relaxed": -0.76}, "stablest_of_these_charges_at_the_conduction_edge,_before_any_hop": {"r²SCAN": "−2", "HSE06": "−2", "DD-PBE0": "−2", "HISS": "−2", "HSE06, relaxed": "−2"}, "those_methods_agree_on_it": true, "note_on_the_runs": "A run of rough relaxations has up to four, with the time of all and the steps of the longest.", "run_times": ["rough r²SCAN relaxations of a search, in our DFT code, 37 runs (162 to 163 atoms): 140 to 891 s each on 4 vCPUs (AMD EPYC, Intel Xeon).", "relaxations with a learned potential, and not DFT, 2 runs (163 atoms): 6 to 7 s each on one shared H100.", "r²SCAN relaxation and single point, in our DFT code, 5 runs (162 to 163 atoms): 184 to 317 s each on 8 vCPUs (AMD EPYC, Intel Xeon).", "single points in HSE06, DD-PBE0, HISS, with the search for lower states, in our DFT code, 3 runs (163 atoms): 36 to 130 s each on one H100.", "HSE06 relaxation and single point, in our DFT code, 4 runs (163 atoms): 28 to 78 s each on one H100.", "r²SCAN force constants by finite differences, in our DFT code, 3 runs (162 to 163 atoms): 196 to 421 s each on 8 vCPUs (AMD EPYC, Intel Xeon).", "the molecule O₂ in each method, in our DFT code (2 atoms): 46 s on one H200.", "rough r²SCAN relaxations of a search, in our DFT code (162 atoms): 9 s on one H200.", "r²SCAN relaxation and single point, in our DFT code (162 atoms): 15 s on one H200.", "single points in HSE06, DD-PBE0, HISS, with the search for lower states, in our DFT code (162 atoms): 49 s on one H200.", "HSE06 relaxation and single point, in our DFT code (162 atoms): 23 s on one H200.", "single points in r²SCAN, HSE06, DD-PBE0, HISS, with the search for lower states, in our DFT code (162 atoms): 124 s on one H200.", "single points in HSE06, with the search for lower states, in our DFT code (162 atoms): 36 s on one H200."]}